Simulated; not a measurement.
{"conductor": "CoAl (CsCl type)", "space_group": "Pm-3m (221)", "shape": "a free-standing (100) film with both faces ending in Al", "atoms_in_the_bare_cut's_repeat": "Al5Co4", "nominal_thickness_nm_at_PBEsol's_lattice": 1.27, "series": ["The (100) films of CoAl (CsCl type) with both faces ending in Al", "Conductors' bare films of about 1.15 nm in thickness"], "about": "The ballistic conductance counts the channels that are open along the current, with the atoms at rest. It's the most that this perfect periodic structure could pass, with ideal contacts, and isn't a resistivity: a real line conducts far less once it's longer than a mean free path, and roughness can scatter its surface's states most.", "method": "Plane-wave PAW DFT in VASP, in PBEsol, r²SCAN and RPBE, at 450 eV, with the datasets Al and Co, about 15 Å of vacuum and no dipole correction. The structure is PBEsol's, and in r²SCAN and RPBE it's scaled evenly to that method's own bulk volume, without being relaxed again. The self-consistent run, which gives the work function, has a Gaussian smearing of 0.06 eV, and k-points that span 60 Å or more. In its fixed potential we took the bands and their slopes at 1208 k-points in PBEsol, on a mesh that is 3 times as fine near the Fermi level. Our own script then continued each level linearly across its cell of that mesh, found the chemical potential at 300 K, and averaged the number of open channels over the electrons' energies. The bulk's values are calculated likewise, along the same direction. The nominal thickness is that of a layer that holds the conductor's atoms at the bulk's mean volume for an atom. The excess energy is at 0 K, over as much of the bulk crystal as its atoms make, with the rest as Al metal. That is a lower bound, as the conductor may form a richer compound before it can stand beside that element. 1 fΩ m² is 10⁻¹⁵ Ω m², and one quantum is 77.5 µS.", "structure_found_by": "It's a flat cut through the crystal. It keeps PBEsol's bulk lattice along its plane, in the shortest repeat. PBEsol relaxed all its atoms, both as cut and from a shaken start with no symmetry. The shaken one ended no lower, to within 5 meV, so PBEsol then relaxed the other. Longer repeats and other packings weren't searched, so it needn't be the lowest form, and a real film might reconstruct or break up. PBEsol's relaxation has 0.1 eV of smearing, and k-points that span 40 Å or more. With those it also tried a start with parallel moments and one with mixed signs. The cell is 0.031 eV lower with moments, so it was relaxed again with them, and the other methods start from those. Each method's final run also started from larger moments, whose state is taken, with no further relaxation, if it's over 3 meV lower. Another magnetic order may be lower still.", "tests": "Our sums gave free electrons' exact conductance within 1% in one, two and three dimensions, but they can miscount at a node or a small gap, usually upwards, unless the mesh there is very fine. Several metals' bulk conductances are within about 1% of those that a second code, our DFT code, gave by another method, and CoSi's and CuAl2's within 3%. A finer mesh moved most tested bulks' by at most about 1%. In seven films, of Cu, Ru, Mo, NiAl, MoP, CoSi and NbAs, a cutoff of 600 eV, 5 Å more vacuum, denser k-points or a finer mesh for the bands moved r²SCAN's conductance by at most 1.1%, its excess energy by 0.4% and its work function by 0.03 eV (0.7%). ", "lab_check": "The conductance hasn't been checked against measurements. The work functions missed our check, on 24 clean faces of ten elements, in films of 1.5 nm or more, against Derry, Kern and Worth's recommended values (as arXiv:1902.07811 quotes them). On average r²SCAN's were 0.28 eV (5.9%) off, PBEsol's 0.20 eV (4.2%) and RPBE's 0.41 eV (8.7%), mostly too low, where our mark was 5%. Their changes between faces were 38 to 43% off, against a mark of 35%, though about 89% had the right sign.", "results": {"PBEsol": {"ballistic_conductance_along": {"[010]": {"in_quanta_of_2e2_over_h_per_nm_of_width": 10.2, "per_area_of_the_cross_section_per_fOhm_m2": 0.624, "the_bulk's_per_fOhm_m2": 0.486, "over_the_bulk's": 1.28, "quanta_with_the_chemical_potential_shifted_by_eV": {"-0.2": 9.6, "-0.1": 9.23, "+0.1": 12.0, "+0.2": 14.5}, "percent_in_the_up_spin": 71, "conductivity_over_the_bulk's_if_all_states_had_one_lifetime": 1.23}, "[011]": {"in_quanta_of_2e2_over_h_per_nm_of_width": 9.89, "per_area_of_the_cross_section_per_fOhm_m2": 0.603, "the_bulk's_per_fOhm_m2": 0.436, "over_the_bulk's": 1.38, "quanta_with_the_chemical_potential_shifted_by_eV": {"-0.2": 9.07, "-0.1": 8.76, "+0.1": 11.5, "+0.2": 14.1}, "percent_in_the_up_spin": 73, "conductivity_over_the_bulk's_if_all_states_had_one_lifetime": 1.23}}, "density_of_states_at_the_chemical_potential_per_eV_and_atom_of_the_conductor": 0.497, "the_bulk's_density_of_states": 0.343, "work_function_eV": 3.74, "excess_energy_eV_per_atom": 0.167, "excess_energy_per_nominal_surface_J_m2": 1.51, "moments_in_the_atoms'_spheres_muB": {"least": 0.0, "most": 0.49, "sum": 1.3}}, "r²SCAN": {"lengths_scaled_by": 0.9994, "ballistic_conductance_along": {"[010]": {"in_quanta_of_2e2_over_h_per_nm_of_width": 10.0, "per_area_of_the_cross_section_per_fOhm_m2": 0.611, "the_bulk's_per_fOhm_m2": 0.416, "over_the_bulk's": 1.47, "quanta_with_the_chemical_potential_shifted_by_eV": {"-0.2": 10.3, "-0.1": 10.1, "+0.1": 9.33, "+0.2": 10.3}, "percent_in_the_up_spin": 72, "conductivity_over_the_bulk's_if_all_states_had_one_lifetime": 1.59}, "[011]": {"in_quanta_of_2e2_over_h_per_nm_of_width": 9.65, "per_area_of_the_cross_section_per_fOhm_m2": 0.589, "the_bulk's_per_fOhm_m2": 0.379, "over_the_bulk's": 1.55, "quanta_with_the_chemical_potential_shifted_by_eV": {"-0.2": 9.79, "-0.1": 9.61, "+0.1": 9.08, "+0.2": 10.3}, "percent_in_the_up_spin": 72, "conductivity_over_the_bulk's_if_all_states_had_one_lifetime": 1.59}}, "density_of_states_at_the_chemical_potential_per_eV_and_atom_of_the_conductor": 0.348, "the_bulk's_density_of_states": 0.299, "work_function_eV": 3.71, "excess_energy_eV_per_atom": 0.146, "excess_energy_per_nominal_surface_J_m2": 1.32, "moments_in_the_atoms'_spheres_muB": {"least": -0.01, "most": 0.74, "sum": 1.91}}, "RPBE": {"lengths_scaled_by": 1.0172, "ballistic_conductance_along": {"[010]": {"in_quanta_of_2e2_over_h_per_nm_of_width": 9.73, "per_area_of_the_cross_section_per_fOhm_m2": 0.583, "the_bulk's_per_fOhm_m2": 0.467, "over_the_bulk's": 1.25, "quanta_with_the_chemical_potential_shifted_by_eV": {"-0.2": 9.79, "-0.1": 9.54, "+0.1": 10.5, "+0.2": 12.9}, "percent_in_the_up_spin": 78, "conductivity_over_the_bulk's_if_all_states_had_one_lifetime": 1.35}, "[011]": {"in_quanta_of_2e2_over_h_per_nm_of_width": 9.39, "per_area_of_the_cross_section_per_fOhm_m2": 0.563, "the_bulk's_per_fOhm_m2": 0.419, "over_the_bulk's": 1.34, "quanta_with_the_chemical_potential_shifted_by_eV": {"-0.2": 9.37, "-0.1": 9.11, "+0.1": 10.3, "+0.2": 12.8}, "percent_in_the_up_spin": 79, "conductivity_over_the_bulk's_if_all_states_had_one_lifetime": 1.35}}, "density_of_states_at_the_chemical_potential_per_eV_and_atom_of_the_conductor": 0.404, "the_bulk's_density_of_states": 0.374, "work_function_eV": 3.54, "excess_energy_eV_per_atom": 0.14, "excess_energy_per_nominal_surface_J_m2": 1.23, "moments_in_the_atoms'_spheres_muB": {"least": -0.01, "most": 0.61, "sum": 1.54}}}, "agreement_on_the_conductance_per_area": {"[010]": {"range_across_methods_as_percent_of_their_mean": 7, "it_is": "above the bulk's in every method"}, "[011]": {"range_across_methods_as_percent_of_their_mean": 7, "it_is": "above the bulk's in every method"}}, "inside_the_film": {"about": "In PBEsol. The shares of the conductance along [010] weigh each state by its projections on the atoms' spheres, which favour d orbitals.", "layers": 9, "spacings_of_the_top_layers_in_the_bulk_and_here_A": [[1.412, 1.31], [1.412, 1.482], [1.412, 1.422]], "percent_of_the_conductance_by_layer_from_the_top": [["Al", 3.0], ["Co", 27.2], ["Al", 1.1], ["Co", 18.4], ["Al", 0.8], ["Co", 18.4], ["Al", 1.1], ["Co", 27.2], ["Al", 3.0]]}, "structure_in_PBEsol": {"repeat_A": [[2.8232, 0.0, 0.0], [0.0, 2.8232, 0.0]], "currents'_directions": {"[010]": [1.0, 0.0, 0.0], "[011]": [0.707, 0.707, 0.0]}, "atoms_A": [["Al", 1.412, 1.412, 7.516], ["Co", 2.823, 2.823, 8.825], ["Al", 1.412, 1.412, 10.308], ["Co", 2.823, 2.823, 11.729], ["Al", 1.412, 1.412, 13.15], ["Co", 2.823, 2.823, 14.571], ["Al", 1.412, 1.412, 15.992], ["Co", 2.823, 2.823, 17.475], ["Al", 1.412, 1.412, 18.784]], "their_moments_muB": [0.01, 0.48, 0.0, 0.13, 0.0, 0.13, 0.0, 0.48, 0.01]}, "run_times": ["PBEsol relaxation of a bulk crystal, in VASP, 3 runs (1 to 2 atoms): 5 to 7 s each on 16 vCPUs (AMD EPYC).", "PBEsol bands of a bulk crystal, in VASP (2 atoms): 82 s on 16 vCPUs (AMD EPYC).", "r²SCAN relaxation of a bulk crystal, in VASP, 4 runs (1 to 2 atoms): 12 to 30 s each on 16 vCPUs (AMD EPYC).", "r²SCAN bands of a bulk crystal, in VASP (2 atoms): 194 s on 16 vCPUs (AMD EPYC).", "RPBE relaxation of a bulk crystal, in VASP, 4 runs (1 to 2 atoms): 6 to 12 s each on 16 vCPUs (AMD EPYC).", "RPBE bands of a bulk crystal, in VASP (2 atoms): 70 s on 16 vCPUs (AMD EPYC).", "PBEsol relaxation of a film, in VASP, 4 runs (9 atoms): 46 to 216 s each on 16 vCPUs (AMD EPYC, Intel Xeon).", "PBEsol single point of a film, in VASP, 3 runs (9 atoms): 59 to 154 s each on 16 vCPUs (AMD EPYC).", "PBEsol bands of a film, in VASP (9 atoms): 1,328 s on 16 vCPUs (AMD EPYC).", "PBEsol single point of a bulk crystal, in VASP, 2 runs (1 to 2 atoms): 5 to 12 s each on 16 vCPUs (AMD EPYC).", "r²SCAN bands of a film, in VASP (9 atoms): 4,064 s on 16 vCPUs (AMD EPYC).", "r²SCAN single point of a film, in VASP (9 atoms): 463 s on 16 vCPUs (AMD EPYC).", "r²SCAN single point of a bulk crystal, in VASP, 2 runs (1 to 2 atoms): 20 to 33 s each on 16 vCPUs (AMD EPYC).", "RPBE bands of a film, in VASP (9 atoms): 2,608 s on 16 vCPUs (AMD EPYC).", "RPBE single point of a film, in VASP (9 atoms): 191 s on 16 vCPUs (AMD EPYC).", "RPBE single point of a bulk crystal, in VASP, 2 runs (1 to 2 atoms): 24 to 37 s each on 16 vCPUs (AMD EPYC)."]}